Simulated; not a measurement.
{"formula": "MoP", "space_group": "I4_1md", "property": "surface energy and work function", "of": {"face": "(1 0 1)", "terminations": ["half a plane of P, with Mo at 1.03 Å beneath it as cut", "half a plane of P, with P at 0.77 Å and Mo at 1.29 Å beneath it as cut"]}, "method": {"name": "r²SCAN on a slab", "program": "dft", "known_error": "In our r²SCAN tests, work functions were 0.2 eV too low on average and up to 0.7 (37 faces of 16 crystals), and five elements' mean surface energies within 21% of measurement; compounds' are untested."}, "notes": ["The surface stress is rough: in our test on one face of a metal, it went from 0.8 to 1.9 N/m with the mesh and the thickness.", "The cut leaves half of one plane on each side, and a face that ends in a whole plane can have very different values.", "The cut breaks 26.7 Mo–P (2.45 to 2.47 Å) and 16.0 Mo–Mo (3.21 to 3.23 Å) bonds per nm², for the two new faces together.", "The slab's two sides differ, so its energy and stress are their means, and any pair of numbers is in the order of the terminations.", "The slab is bare and stoichiometric. A learned potential (PET-OMat) chose its cut and starting positions, from which r²SCAN relaxed it, with its middle held. A reconstruction may have been missed, and no other thickness was tried."], "structure": {"cell": {"a": 3.211, "c": 11.209}, "sites": [["Mo", "4a", 0, 0, 0], ["P", "4a", 0, 0, 0.4178]], "relaxed_in": "r²SCAN", "starting_structure": "a calculated one from the Alexandria database", "slab": {"atoms": 40, "thickness_A": 15.4, "surface_cell": {"a": 6.05, "b": 6.42, "gamma": 74.6}}}, "values": {"mean_surface_energy_J_per_m2": 2.31, "work_function_eV": [4.79, 5.33], "mean_tensile_surface_stress_averaged_over_directions_N_per_m": 2.2, "outer_atoms_move_out_from_slab_middle_A": [{"P": -0.05}, {"P": -0.1}]}, "ground_state": {"method": "r²SCAN", "program": "dft", "energy_above_hull_meV_per_atom": 46, "magnetic_order": "none"}, "notes_on_the_results": {"notes": ["Another cut of this face gives 2.3 J/m², as the mean of its two sides.", "The remaining notes are on the crystal's structure and ground state.", "The crystal lies 46 meV per atom above another structure of this formula, a measured one (COD 1539074) in space group P-6m2."]}, "run_times": {"this_property": ["The learned potential PET-OMat, first guess at the structure, which DFT may not use (4 atoms): 11 s on 4 vCPUs (AMD EPYC).", "The learned potential PET-OMat, screening and relaxations of candidate slabs, 4 runs (at most 112 atoms): from 22 s (1 face) to 2.0 min (12 faces) on 16 vCPUs, summing to 3.7 min.", "r²SCAN relaxation in a fixed cell, 4 runs (cell with vacuum): from 15 s (12 atoms, 144 k-points, 5 steps) to 88 s (40 atoms, 36 k-points, 7 steps) on 16 vCPUs (AMD EPYC), summing to 3.1 min.", "r²SCAN single point, 5 runs: from 15 s (12 atoms, 289 k-points, cell with vacuum) to 70 s (40 atoms, 81 k-points, cell with vacuum) on 16 vCPUs (AMD EPYC), summing to 3.3 min.", "r²SCAN single point, 3 runs (4 atoms): from 37 s (3,468 k-points) to 68 s (3,672 k-points) on 4 vCPUs (AMD EPYC), summing to 2.9 min.", "Together these used 2.9 vCPU-hours.", "These runs were for 4 cuts of its faces together."]}}